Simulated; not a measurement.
{"formula": "Pr4C2Cl5", "space_group": "Immm", "property": "orbital make-up of the electronic states", "method": {"name": "r²SCAN, with Löwdin's projections of the states", "program": "our DFT code", "known_error": "In our tests on 61 crystals, our DFT code and VASP agreed within 0.05 eV on a centre and 1 point on a share nine times in ten, but another choice of orbitals often changes a share by 10 to 60% of itself, and typically moves a centre by 0.1 eV, or by 0.3 for an early metal's d and 0.7 for a metal's p."}, "notes": ["Our DFT code projects the states on free atoms' orbitals, made orthogonal by Löwdin's method, and our own script averages over energy, so counts and shares are approximate.", "A shell's centre is the mean energy of the middle 80% of its filled states, over all its element's atoms, and its marks are the means around their 10% and 90% points. Its count includes its share of the bonds, so a formally empty shell has one too.", "Energies are from the Fermi level, and states are counted down to −17 eV. A shell may have gaps between its marks, so its centre is a mean and needn't be a level. Weight in a distant band can pull a mark far out, and the centre too.", "Densities of states are of both spins, and are converged to about 5%, except beside narrow peaks and in dips. Those at the Fermi level are averaged over about 0.1 eV, so beside a steep edge they take in its tail.", "The rest of the states lies in shells that aren't named, such as most elements' outer s, or in no orbital, as between the atoms. Most metals' empty p shells aren't projected on, so their neighbours' counts and shares take in part of that weight.", "The d shell of Pr is wide enough to take in part of the neighbours' states, so its weight in the filled states and at the Fermi level can be too high.", "The remaining notes are on the crystal's structure and ground state.", "Pr is calculated as trivalent, with its 4f electrons held in the core, so their moment and levels are left out. Its PAW file is pslibrary's, regenerated with an added f projector that was set by agreement with VASP."], "caution": "The crystal's structure or ground state is in some doubt; see the notes after the results.", "values": {"filled_shells": {"Pr 5d": {"electrons_per_atom": 1.8, "centre_eV": -3.59, "lower_mark_eV": -7.0, "upper_mark_eV": -0.4}, "C 2p": {"electrons_per_atom": 3.1, "centre_eV": -4.0, "lower_mark_eV": null, "upper_mark_eV": -1.1}, "Cl 3p": {"electrons_per_atom": 5.4, "centre_eV": -5.95, "lower_mark_eV": -6.7, "upper_mark_eV": -5.1}}, "states_at_the_fermi_level_per_eV_per_atom": 0.18, "mean_states_per_eV_per_atom_in_ranges_from_the_fermi_level": {"−1.5 to 0 eV": 0.23, "−0.3 to 0 eV": 0.2, "0 to 0.3 eV": 0.17, "0 to 1.5 eV": 0.25}, "shares_at_the_fermi_level_percent": {"Pr 5d": 83, "Cl 3p": 7, "C 2p": 5, "the rest": 5}, "states_at_the_fermi_level_per_eV_per_atom_of_its_element": {"Pr 5d": 0.41, "C 2p": 0.052, "Cl 3p": 0.029}}, "structure": {"cell": {"a": 3.909, "b": 7.878, "c": 17.403}, "sites": [["Pr", "4g", 0, 0.2865, 0], ["Pr", "4i", 0, 0, 0.3281], ["C", "4i", 0, 0, 0.4595], ["Cl", "2b", 0, 0.5, 0.5], ["Cl", "8l", 0, 0.2263, 0.1678]], "relaxed_in": "r²SCAN", "starting_structure": "a calculated one from the Materials Project"}, "ground_state": {"method": "r²SCAN", "program": "our DFT code", "energy_above_hull_meV_per_atom": 0, "magnetic_order_without_4f_moments": "none"}, "notes_on_the_results": {"notes": ["Part of C 2p lies far down, among the s bands, which pull its lower mark down to −8.8 eV, so that isn't given as a value.", "Within 1.5 eV of the Fermi level the density of states, per eV and atom and averaged over about 0.1 eV, is highest (0.46) at the upper end of that range. Within 1.5 eV of the Fermi level it is lowest (0.17) at +0.10 eV.", "The remaining notes are on the crystal's structure and ground state.", "Learned potentials relaxed some other structures of this formula and put them higher, and DFT didn't calculate them, so one may still be lower."]}, "run_times": {"this_property": ["Our DFT code, r²SCAN single point with density of states (11 atoms, 9×9×9 k-mesh, 17×17×17 k-mesh for the density of states): 71 s on 16 vCPUs (AMD EPYC)."]}}